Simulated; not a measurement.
{"formula": "Rb2InPuO6", "space_group": "Fm-3m", "property": "effective masses", "method": {"name": "r²SCAN without spin–orbit coupling or phonons, as the bare bands' conductivity masses, averaged over each edge's carriers at 300 K", "program": "The DFT code and BoltzTraP2 26.3.1"}, "notes": ["The distance to the next band is the least at one k-point, among the states within 0.1 eV of the edge.", "The masses are averaged over magnetic domains.", "The moments are held in their order, which a real crystal may have lost at 300 K. Another order, even of nearly the same energy, can halve or double a heavy mass.", "In reality an actinide's 5f bands are much changed by spin–orbit coupling and by correlation, which are left out, so the figures for any edge that is made of them are only a rough guide.", "The remaining notes are on the crystal's structure and ground state.", "A partly filled 5f shell has several states in r²SCAN, and a calculation can end in one that is up to 0.1 eV per atom above the lowest, with another gap and another ranking of the magnetic orders.", "r²SCAN puts the filled 5f levels of plutonium too high and the empty ones too low, so the real gap may be much wider than r²SCAN's, as it was by 1.5 to 2 eV in our tests of three dioxides.", "With spin–orbit coupling a gap in r²SCAN is usually too narrow, so it needn't be nearer the real one than the gap without.", "r²SCAN can choose the wrong magnetic order, or give one to a crystal that really has none."], "caution": "Some of these results are doubtful; see the notes after them.", "values": {"electron_mass_mₑ": 4.7, "electron_density_of_states_mass_mₑ": 4.7, "effective_density_of_conduction_states_at_300_K_per_cm3": 2.5e+20, "distance_to_the_next_conduction_band_of_its_spin_eV": 0.0, "hole_mass_mₑ": 3.6, "hole_density_of_states_mass_mₑ": 7.7, "effective_density_of_valence_states_at_300_K_per_cm3": 5.3e+20, "distance_to_the_next_valence_band_of_its_spin_eV": 0.0}, "structure": {"cell": {"a": 8.41}, "sites": [["Rb", "8c", 0.25, 0.25, 0.25], ["In", "4a", 0, 0, 0], ["Pu", "4b", 0.5, 0.5, 0.5], ["O", "24e", 0.2607, 0, 0]], "relaxed_in": "r²SCAN", "starting_structure": "a calculated one from the Alexandria database"}, "ground_state": {"method": "r²SCAN", "program": "dft", "energy_above_hull_meV_per_atom": 31, "magnetic_order": "antiferromagnetic"}, "notes_on_the_results": {"notes": ["The magnetic cell is twice as large as the crystal's primitive cell. That folds the bands, so the next band can be the same one, brought from another wavevector.", "The remaining notes are on the crystal's structure and ground state.", "The ground state's moments on plutonium are the spins alone, without the orbital moments that spin–orbit coupling brings. The real moments on plutonium, and their order, may be quite different, or they may vanish."], "on_the_method": {"known_error": "We have no test on magnets or on bands as narrow as its electrons' and holes', whose masses depend strongly on the functional, and whose real carriers often hop as small polarons."}}, "run_times": {"this_property": ["r²SCAN single point with band energies, 5 runs (20 atoms, 216 k-points, spin-polarised): from 56 s (bands at 30 k-points) to 2.3 min (bands at 246 k-points) on 16 vCPUs (Intel Xeon), summing to 9.0 min.", "BoltzTraP2, band interpolation and Boltzmann transport (20 atoms, 30 bands, 455 irreducible k-points): 16 s on 4 vCPUs (AMD EPYC).", "Together these used 2.4 vCPU-hours."]}}